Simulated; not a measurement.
{"formula": "Zr4AuZnC2", "space_group": "P-6m2", "property": "orbital make-up of the electronic states", "method": {"name": "r²SCAN, with Löwdin's projections of the states", "program": "our DFT code", "known_error": "In our tests on 61 crystals, our DFT code and VASP agreed within 0.05 eV on a centre and 1 point on a share nine times in ten, but another choice of orbitals often changes a share by 10 to 60% of itself, and typically moves a centre by 0.1 eV, or by 0.3 for an early metal's d and 0.7 for a metal's p."}, "notes": ["Our DFT code projects the states on free atoms' orbitals, made orthogonal by Löwdin's method, and our own script averages over energy, so counts and shares are approximate.", "A shell's centre is the mean energy of the middle 80% of its filled states, over all its element's atoms, and its marks are the means around their 10% and 90% points. Its count includes its share of the bonds, so a formally empty shell has one too.", "In our tests against measurement (in arXiv:1505.05245 and arXiv:2007.11150), r²SCAN put the d states of Zn and Cd 1.6 to 3.2 eV too high.", "Energies are from the Fermi level, and states are counted down to −12 eV, or −17 for Zr 4d, Zn 3d and C 2p. A shell may have gaps between its marks, so its centre is a mean and needn't be a level. Weight in a distant band can pull a mark far out, and the centre too.", "Densities of states are of both spins, and are converged to about 5%, except beside narrow peaks and in dips. Those at the Fermi level are averaged over about 0.1 eV, so beside a steep edge they take in its tail.", "The rest of the states lies in shells that aren't named, such as most elements' outer s, or in no orbital, as between the atoms. Most metals' empty p shells aren't projected on, so their neighbours' counts and shares take in part of that weight.", "These states are calculated without spin–orbit coupling, which would split Au 5d."], "values": {"filled_shells": {"Zr 4d": {"electrons_per_atom": 3.0, "centre_eV": -2.4, "lower_mark_eV": null, "upper_mark_eV": -0.3}, "Au 5d": {"electrons_per_atom": 9.6, "centre_eV": -4.86, "lower_mark_eV": -5.6, "upper_mark_eV": -3.5}, "Zn 3d": {"electrons_per_atom": 9.9, "centre_eV": -6.78, "lower_mark_eV": -6.9, "upper_mark_eV": -6.7}, "C 2p": {"electrons_per_atom": 3.3, "centre_eV": -3.11, "lower_mark_eV": -4.3, "upper_mark_eV": -2.2}}, "states_at_the_fermi_level_per_eV_per_atom": 0.61, "mean_states_per_eV_per_atom_in_ranges_from_the_fermi_level": {"−1.5 to 0 eV": 0.58, "−0.3 to 0 eV": 0.8, "0 to 0.3 eV": 0.57, "0 to 1.5 eV": 0.43}, "shares_at_the_fermi_level_percent": {"Zr 4d": 66, "C 2p": 6, "Au 5d": 2, "the rest": 26}, "states_at_the_fermi_level_per_eV_per_atom_of_its_element": {"Zr 4d": 0.8, "Au 5d": 0.084, "Zn 3d": 0.011, "C 2p": 0.14}}, "structure": {"cell": {"a": 3.326, "c": 14.218}, "sites": [["Zr", "2g", 0, 0, 0.3381], ["Zr", "2h", "1/3", "2/3", 0.1575], ["Au", "1a", 0, 0, 0], ["Zn", "1d", "1/3", "2/3", 0.5], ["C", "2i", "2/3", "1/3", 0.2491]], "relaxed_in": "r²SCAN", "starting_structure": "a calculated one from the Open Quantum Materials Database"}, "ground_state": {"method": "r²SCAN", "program": "our DFT code", "energy_above_hull_meV_per_atom": 100, "magnetic_order": "none"}, "notes_on_the_results": {"notes": ["Part of Zr 4d lies far down, among the s bands, which pull its lower mark down to −7.0 eV, so that isn't given as a value.", "Within 1.5 eV of the Fermi level the density of states, per eV and atom and averaged over about 0.1 eV, is highest (0.89) at −0.25 eV. It stays above half of that from −1.08 to +0.53 eV. Within 1.5 eV of the Fermi level it is lowest (0.23) at the lower end of that range."]}, "run_times": {"this_property": ["Our DFT code, r²SCAN single point with density of states (8 atoms, 432 k-points, 2,645-point k-mesh for the density of states): 71 s on 4 vCPUs (Intel Xeon)."]}}